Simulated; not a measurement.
{"formula": "Sc2Te3", "space_group": "Fddd", "property": "point defect", "of": {"defect": "Sc vacancy", "site": ["Sc", "16g", 0.125, 0.125, 0.3746]}, "method": {"name": "HSE06 supercell at one k-point, with the atoms relaxed from where r²SCAN+rVV10 left them after a search in PBEsol, and corrected for its size, with r²SCAN+rVV10's changes of energy in a larger supercell of 120 atoms", "program": "VASP 6.6.1, with our DFT code for the band gap and the permittivities, and pydefect 0.10.1 for the correction", "known_error": "This sort of defect wasn't checked systematically, but donors' levels deeper than 0.1 eV were 0.3 eV from measured ones on average, and anion vacancies' 0.5 eV; those tests had no larger supercell and no relaxation in the hybrid."}, "notes": ["At a charge of −1 or above, the vacancy's holes can bond the anions around it in many ways. So further starting structures brought those anions together, or moved one towards the empty site. The most promising new structures, if any, were also relaxed in r²SCAN+rVV10, and count where it finds them clearly lower. A still lower one isn't ruled out.", "Only the nearest neighbours are listed, so longer bonds may be left out. An element's sites are numbered in the order in which the structure lists them.", "The remaining notes are on the crystal's structure and ground state.", "With spin–orbit coupling a gap in r²SCAN+rVV10 is usually too narrow, so it needn't be nearer the real one than the gap without."], "caution": "Some of these results are doubtful; see the notes after them.", "structure": {"origin_choice": 2, "cell": {"a": 8.255, "b": 11.661, "c": 24.681}, "sites": [["Sc", "16g", 0.125, 0.125, 0.0428], ["Sc", "16g", 0.125, 0.125, 0.3746], ["Te", "16e", 0.378, 0.125, 0.125], ["Te", "32h", 0.1247, 0.3749, 0.5419]], "relaxed_in": "r²SCAN+rVV10", "starting_structure": "a measured one from the Crystallography Open Database"}, "values": {"host_band_gap_eV": 0.61, "stable_charges": null, "transition_levels": [{"charges": "-2/-3", "above_valence_band_eV": null, "below_conduction_band_eV": null}]}, "ground_state": {"method": "r²SCAN+rVV10", "program": "our DFT code", "energy_above_hull_meV_per_atom": 0, "magnetic_order": "none"}, "notes_on_the_results": {"notes": ["Charges from +1 to −3 were calculated, in a supercell of 60 atoms whose images lie 11.7 Å apart. There, at one mean-value k-point, away from Γ, VASP relaxed 54 defect structures with PBEsol, and then, with r²SCAN+rVV10, the best at each charge that the defect held. A relaxation stops, often at its first step in the second functional, once it is predicted to gain under 4 meV more in the first or 8 meV in the second, and that gain is counted. One that runs out of steps may have up to 50 meV left. The size correction (after Kumagai and Oba) uses a static permittivity of 22 to 23 by axis, from our DFT code's perturbation theory with r²SCAN. That functional gives this crystal a direct gap of only 0.26 eV, so the permittivity is a rough one, from a coarse k-mesh that avoids the points of high symmetry. Each of two sites of Sc had its own search through the charges. The numbers here are for the site Sc2, on which the defect costs least in r²SCAN+rVV10, to within 0.1 eV, in mid-gap.", "VASP then relaxed the perfect cell and four of the defect's structures in HSE06, on the same lattice but without dispersion forces. The perfect cell's atoms moved by up to 0.02 Å, which gained 0.02 eV, and the defect's structures were given the same moves beforehand. The valence-band top is the perfect cell's highest level, moved by r²SCAN's step from its k-point to the true top. The gap of 0.61 eV is HSE06's by our DFT code on r²SCAN's structure, plus the 0.01 eV by which relaxing widened it at the cell's k-point. Spin–orbit coupling is left out, and may narrow that gap by up to a few tenths of an eV.", "A carrier is widely spread in the hybrid. In so small a cell its exchange with itself and the size correction then make its level too deep, so that isn't settled. In our tests such acceptors came out 0.15 to 0.35 eV deeper than measured.", "A charge of +1 isn't counted, since its last carriers are probably the band's own, which only so small a cell holds near the defect.", "With r²SCAN+rVV10, VASP also relaxed the states that are stable or nearly so in a larger supercell, of 120 atoms whose images lie 16.0 Å apart, and corrected them likewise. That changed their energies by +0.19 eV at −1 and +0.02 eV at −3. HSE06 wasn't run in that cell, and its energies at those charges are given the same changes.", "As the Fermi level rises through the gap, the defect's charge seems to go from +1 to −2, then −3. (+1/−2) isn't settled, and came out 0.03 eV above the valence-band top and 0.57 eV below the conduction-band bottom. It takes more than one electron at once, but there the charge 0 lies 0.04 eV higher by a hydrogen-like estimate and −1 lies 0.01 eV higher, so near that a negative U isn't shown. (−2/−3) isn't settled, and came out 0.16 eV above the valence-band top and 0.45 eV below the conduction-band bottom.", "Counting from the valence-band top, the study from r²SCAN+rVV10's energies, in HSE06's gap of 0.60 eV on r²SCAN's structure, has (0/−1) shallow, under 0.01 eV from the valence-band top by a hydrogen-like model; (−1/−2) shallow, about 0.031 eV from the valence-band top by a hydrogen-like model; (−2/−3) shallow, about 0.07 eV from the valence-band top by a hydrogen-like model.", "At a charge of −3, its 6 nearest Te (at first 2.89 to 2.92 Å away) move about 0.05 Å outwards. At a charge of −2, with one unpaired electron, its 6 nearest Te (at first 2.89 to 2.92 Å away) move by under 0.05 Å on average. At a charge of +1, one Te atom nearby moves 2.1 Å towards the site, and then has 3 Te at 2.77 to 3.27 Å and 1 Sc at 3.36 Å.", "At a charge of −1 it can rearrange, but the best such structure that was found misses being stable by 0.01 eV where it comes nearest: its 6 nearest Te (at first 2.89 to 2.92 Å away) move by up to 0.2 Å outwards and 0.7 Å inwards, and two Te have formed a bond of 2.79 Å.", "The defect's own relaxation in HSE06 gained 0.03 eV at +1, 0.03 eV at −1, 0.01 eV at −2 and 0.01 eV at −3. At a charge of −2 a carrier has a wide orbital, which in so small a cell gains up to 0.07 eV too much by exchange with itself, so it may be bound that much less.", "The following capture's numbers are only for information, and aren't settled, since its level isn't. At a charge of −2 the defect can capture an electron from the conduction-band bottom, which frees 0.45 eV. The atoms then move, by 1.5 amu^½ Å in mass-weighted distance, and give 0.12 eV to phonons, so the emission peaks at 0.33 eV. Of that relaxation, 0.09 eV is the correction for the cell's size, mostly for the ions' polarisation beyond it. The motion and its forces are only those within the cell. They relax too little within the cell for the phonons' energy to be told from noise, but by a classical estimate the band is 0.18 eV wide at half its height at 300 K. As it came, that energy is 21 meV, for a Huang–Rhys factor of 5.4, which is only for information. The two states' parabolas cross 0.24 eV up, which is the classical barrier to capture without light. Any error in HSE06's gap passes into these energies.", "The levels on the other site are only for information, and are from r²SCAN+rVV10's energies in the first supercell, counted from HSE06's valence-band top. On Sc1 it costs 0.38 eV more in mid-gap, and has (0/−1) shallow, under 0.01 eV from the valence-band top by a hydrogen-like model; (−1/−3) at 0.18 eV.", "Another form of this crystal is 1 meV per atom lower, so this one may be unstable to a distortion that this supercell can't hold.", "The remaining notes are on the crystal's structure and ground state.", "In r²SCAN+rVV10, a gap as narrow as this crystal's is often half the real one, or less."]}, "run_times": {"this_property": ["Our DFT code, r²SCAN single point (20 atoms, 25 k-points): 12 s on 4 vCPUs (AMD EPYC).", "Our DFT code, r²SCAN single point (20 atoms, 96 k-points): 12 s on 16 vCPUs (AMD EPYC).", "Our DFT code, r²SCAN single point with band energies, 2 runs (20 atoms, 48 k-points): 14 s (bands at 18 k-points) and 26 s (bands at 63 k-points) on 16 vCPUs (AMD EPYC).", "Our DFT code, HSE06 single point with band energies, 2 runs (20 atoms, 32 k-points): 2.6 min (bands at 4 k-points) and 3.7 min (bands at 1 k-point) on 32 vCPUs (AMD EPYC).", "Our DFT code, r²SCAN single point with band energies (20 atoms, 32 k-points, bands at 4 k-points): 3 s on one H100 GPU.", "Our DFT code, r²SCAN DFPT permittivity and Born charges with their ground state (20 atoms, 15 k-points): 76 s on one H100 GPU.", "Our DFT code, r²SCAN DFPT Γ-point phonons with their ground state (20 atoms, 15 k-points): 39 min on 16 vCPUs (AMD EPYC).", "pydefect, finite-size charge corrections, 64 runs: 2 to 3 s each on 4 vCPUs, summing to 2.4 min.", "Its runs, timed or not, include those on the perfect crystal, and the semilocal search for the defect's structures."]}}